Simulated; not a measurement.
{"formula": "VCo4Al5", "space_group": "P4/mmm", "property": "magnetic ground state among collinear orders", "method": {"name": "r²SCAN", "program": "dft", "known_error": "On metals of V to Ni other than oxides and halides in our tests, it told rightly whether a magnet has a net moment or is an antiferromagnet in 82 of 96, made strong magnets' net moments 14% too large on average, and gave moments to 13 of 22 that have no magnetic order. Its competing phases and elements may have used any of our builds. Put on one zero, their energies agreed within 0.13 meV per atom in nine of ten, but about one magnetic run in fifty ended in another state."}, "notes": ["The moments are spins alone, and a site's is that within a sphere whose radius is about 0.4 of its atom's shortest bond.", "A label such as Co1 counts that element's sites, in the structure's order.", "r²SCAN puts the magnetic metals Cr, Fe and Co too low in energy beside many of their compounds, so one that has been made can seem unstable, most of all where that element is among its competing phases.", "Plain r²SCAN's moments in the antiferromagnetic metals that we tested were about right where the measured ones are large, but 1 to 2 μB too high where those are about 2 μB or less. Plain r²SCAN also gives moments, small or large, to many metals that have no magnetic order."], "caution": "Some of these results are doubtful; see the notes after them.", "structure": {"cell": {"a": 2.784, "c": 15.548}, "sites": [["V", "1a", 0, 0, 0], ["Co", "2g", 0, 0, 0.2182], ["Co", "2g", 0, 0, 0.4063], ["Al", "1d", 0.5, 0.5, 0.5], ["Al", "2h", 0.5, 0.5, 0.1251], ["Al", "2h", 0.5, 0.5, 0.3123]], "relaxed_in": "r²SCAN", "starting_structure": "a calculated one from the Alexandria database"}, "values": {"magnetic_order": "antiferromagnetic", "kind_of_order_is_decided_in_this_method": true, "net_moment_μB_per_formula_unit": 0.0, "site_moments_μB": {"V": [1.6, -1.6], "Co1": [0.61, -0.61], "Co2": [0.67, -0.67]}, "list_of_orders": [{"order": "the ground state's order (spins opposed in all of the V–V pairs at 2.78 Å and none of the Co2–Co2 pairs at 2.91 Å)", "energy_meV_per_magnetic_atom": -39}, {"order": "spins opposed in half of the V–V pairs at 2.78 Å and none of the Co2–Co2 pairs at 2.91 Å (0.4 μB on V)", "energy_meV_per_magnetic_atom": -12.9}, {"order": "spins opposed in all of the V–V pairs at 2.78 Å and all of the Co2–Co2 pairs at 2.91 Å (0.4 μB on Co)", "energy_meV_per_magnetic_atom": -6.5}, {"order": "parallel spins (no moment on V and 0.2 μB on Co)", "energy_meV_per_magnetic_atom": 0}]}, "ground_state": {"method": "r²SCAN", "program": "dft", "energy_above_hull_meV_per_atom": 11}, "notes_on_the_results": {"notes": ["By their coarse meshes of k-points, the list's energies can be several meV off.", "Spins are opposed in all of the Co1–Co1 pairs at 2.78 Å and in all of the Co2–Co2 pairs at 2.78 Å. The spins form alternating (110) layers, 2.0 Å apart.", "This is the lowest state found from 23 collinear starts. The list's distances and energies, per V or Co atom, are from rougher runs with fewer k-points, on one structure close to the final one. With the two compared states relaxed and with the full k-points, this state lies 24 meV per V or Co atom below parallel spins."]}}